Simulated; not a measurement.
{"formula": "InBF4", "space_group": "Pmn2_1", "property": "band gap under pressure", "method": {"name": "r²SCAN, from cells of slightly less and more volume with the shape and atoms relaxed, at 0 K", "program": "dft", "known_error": "In our tests of r²SCAN on nine mostly stiff crystals without moments, the gap's dE/d ln V was on average 1.0 eV from the measured one and its dE/dP 7 meV per GPa, though a soft crystal's error per GPa can be many times that."}, "notes": ["The remaining notes are on the crystal's structure and ground state.", "The gap of a halide in r²SCAN is typically 25 to 35% too narrow, by our tests."], "caution": "Some of these results are doubtful; see the notes after them.", "structure": {"cell": {"a": 7.422, "b": 4.93, "c": 5.549}, "sites": [["In", "2a", 0, 0.2851, 0], ["B", "2a", 0, 0.7568, 0.5025], ["F", "2a", 0, 0.4744, 0.5361], ["F", "2a", 0, 0.8783, 0.7328], ["F", "4b", 0.1533, 0.8361, 0.3737]], "relaxed_in": "r²SCAN", "starting_structure": "a calculated one from the Alexandria database"}, "values": {"gap_slope_with_pressure_meV_per_GPa": -101, "gap_slope_with_log_volume_eV": 1.1, "least_direct_gap_slope_with_log_volume_eV": 2.06, "hydrostatic_bulk_modulus_GPa": 10.9}, "ground_state": {"method": "r²SCAN", "program": "dft", "energy_above_hull_meV_per_atom": 16, "band_gap_eV": 4.66, "magnetic_order": "none"}, "notes_on_the_results": {"notes": ["With 2% less and more volume (steps of 0.02 in ln V), and the shape and atoms relaxed, the pressure changes by +0.23 and −0.20 GPa, which is a bulk modulus of 10.9 GPa. Each 1% of volume changes a by 0.32%, b by 0.63% and c by 0.05%.", "The r²SCAN gap changes by −21 meV when squeezed and by +23 meV when stretched, so dE/d ln V is 1.10 eV and dE/dP is −100.8 meV per GPa.", "The least direct gap changes by −41 meV when squeezed and by +42 meV when stretched, so its dE/d ln V is 2.06 eV and its dE/dP is −189.8 meV per GPa.", "Its elastic constants didn't settle whether the structure is mechanically stable, and these results are for it with its symmetry kept.", "The remaining notes are on the crystal's structure and ground state.", "The crystal's relaxation moved far from the starting structure.", "The crystal lies 16 meV per atom above another structure of this formula, a measured one (COD 1511123) in space group Pnma."]}, "run_times": {"this_property": ["r²SCAN relaxation in a fixed cell, 6 runs (12 atoms, 200 k-points): from 8 s (1 step) to 20 s (6 steps) on 16 vCPUs (AMD EPYC), summing to 93 s.", "r²SCAN single point with band energies, 3 runs (12 atoms, 54 k-points, bands at 45 k-points): 13 to 15 s each on 4 vCPUs (AMD EPYC), summing to 41 s.", "Together these used 28 vCPU-minutes."]}}